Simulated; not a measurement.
{"formula": "Co3Mn2Cr3O16", "space_group": "Cm", "property": "a calculation that gave no result", "of": {"calculation": "a fit to the energies of spin orders", "settings": {"transition": "Curie"}}, "method": {"name": "a fit to the energies of spin orders, for the crystal as relaxed in r²SCAN+U (U = 2.3 eV on Co, 1.7 eV on Mn and 1 eV on Cr)", "program": "The DFT code for the ground state"}, "notes": ["The remaining notes are on the crystal's structure and ground state.", "In our tests on oxides, the gap in r²SCAN with a U missed measured ones by 0.5 eV on average, and was about as often too wide as too narrow.", "r²SCAN+U can choose the wrong magnetic order, or give one to a crystal that really has none."], "structure": {"cell": {"a": 9.785, "b": 5.669, "c": 8.665, "beta": 89.92}, "sites": [["Co", "2a", 0, 0, 0], ["Co", "4b", 0.0853, 0.2526, 0.5039], ["Mn", "2a", 0.5057, 0, 0.2346], ["Mn", "2a", 0.84, 0, 0.7307], ["Cr", "2a", 0.3328, 0, 0.5122], ["Cr", "4b", 0.251, 0.248, 0.0103], ["O", "2a", 0.007, 0, 0.6119], ["O", "2a", 0.1656, 0, 0.896], ["O", "2a", 0.1654, 0, 0.3962], ["O", "2a", 0.3455, 0, 0.1052], ["O", "2a", 0.508, 0, 0.6145], ["O", "2a", 0.6515, 0, 0.3757], ["O", "2a", 0.6968, 0, 0.8747], ["O", "2a", 0.8432, 0, 0.1172], ["O", "4b", 0.0893, 0.2544, 0.1108], ["O", "4b", 0.2564, 0.2511, 0.6091], ["O", "4b", 0.4119, 0.2822, 0.8714], ["O", "4b", 0.4324, 0.218, 0.3745]], "relaxed_in": "r²SCAN+U (U = 2.3 eV on Co, 1.7 eV on Mn and 1 eV on Cr)", "starting_structure": "a calculated one from the Materials Project"}, "ground_state": {"method": "r²SCAN+U", "program": "dft", "energy_above_hull_meV_per_atom": 175, "magnetic_order": "ferromagnetic"}, "notes_on_the_results": {"notes": ["The calculation in r²SCAN+U (U = 2.3 eV on Co, 1.7 eV on Mn and 1 eV on Cr) gave no ordering temperature. The couplings were to be fitted to the energies of collinear orders. 14 runs were made, in cells of up to 48 atoms, of which 5 are left out, for moments that changed their sizes or directions. The k-meshes have 48 to 75 points. That leaves too few to fix the couplings, so there are no values. Spins that turn over or change size with their order don't follow a Heisenberg model."]}, "run_times": {"this_calculation": ["r²SCAN+U single point, 14 runs (spin-polarised): from 20 s to 63 s (both of those: 24 atoms, 75 k-points) on 16 vCPUs (AMD EPYC), summing to 9.1 min."]}}